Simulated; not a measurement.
{"formula": "Na2YCl5", "space_group": "Cmcm", "property": "refractive index and optical absorption", "method": {"name": "r²SCAN+rVV10 by independent particles, moved to HSE06's gap, without excitons, local fields, phonons or spin–orbit coupling", "program": "dft", "known_error": "In our tests on 54 crystals with direct gaps over 1.2 eV, it missed the refractive index measured below the gap by 3% on average, while Abbe numbers were about a quarter too high, and absorption near the edge was often only half the measured."}, "notes": ["The onsets rest on HSE06's gap, which is too narrow in such halides, and leave out excitons, which lower a real edge and so take back part of that error. In our tests on five, that gap lay from 1.5 eV under the measured edge of absorption to 0.3 above it.", "The remaining notes are on the crystal's structure and ground state.", "The gap of a halide in r²SCAN+rVV10 is typically 25 to 35% too narrow, by our tests."], "caution": "The crystal's structure or ground state is in some doubt; see the notes after the results.", "structure": {"cell": {"a": 5.301, "b": 13.236, "c": 13.337}, "sites": [["Na", "8f", 0, 0.1481, 0.0565], ["Y", "4c", 0, 0.81, 0.25], ["Cl", "4c", 0, 0.2713, 0.25], ["Cl", "8f", 0, 0.0467, 0.6207], ["Cl", "8f", 0, 0.3121, 0.5906]], "relaxed_in": "r²SCAN+rVV10", "starting_structure": "a calculated one from the Alexandria database"}, "values": {"refractive_index_at_long_wavelengths": 1.6, "electronic_permittivity": 2.56, "refractive_index_at_589_nm": 1.62, "refractive_index_at_589_nm_by_polarisation": {"along a": 1.6, "along b": 1.62, "along c": 1.64}, "birefringence_at_long_wavelengths": 0.038, "birefringence_at_589_nm": 0.041, "abbe_number": 41, "onset_of_direct_absorption_at_1_per_μm_eV": 6.35, "onset_above_band_gap_eV": 0.4, "onset_of_direct_absorption_at_10_per_μm_eV": 6.58, "direct_absorption_at_589_nm_per_μm": 0, "efficiency_of_an_ideal_solar_cell_0.5_μm_thick_by_direct_absorption_percent": 0.0}, "ground_state": {"method": "r²SCAN+rVV10", "program": "dft", "energy_above_hull_meV_per_atom": 54, "magnetic_order": "none"}, "notes_on_the_results": {"notes": ["Every transition is moved up by 0.92 eV, which makes the least direct gap 6.03 eV, as in HSE06. The band gap in HSE06 is 5.95 eV, and without phonons nothing is absorbed between the two.", "The transition across r²SCAN+rVV10's least direct gap, at Γ, is forbidden or nearly so: its Kane energy 2|p|²/m is under 0.01 eV. The first transition at that point whose mean Kane energy is 1 eV or more lies 0.75 eV higher.", "Direct absorption that is under 1 per μm, but can still matter in a thick piece, begins at the least direct gap of 6.03 eV.", "Some polarisation reaches 1 per μm at 6.22 eV, and at 6.55 eV all of them do, a spread of 0.32 eV. By axis, it is first reached at 6.55 eV along a, 6.35 eV along b and 6.22 eV along c.", "Up to 13 eV, the mean ε₂, smoothed by 0.1 eV, has peaks of 3.3 at 7.2 eV, 3.2 at 9.1 eV, 2.9 at 9.8 eV and 3.0 at 12.1 eV.", "The remaining notes are on the crystal's structure and ground state.", "Another structure of this formula, one built by analogy with a form of Na₂GdCl₅, in space group Pnma, lies 54 meV per atom below the crystal."]}, "run_times": {"this_property": ["HSE06 single point with band energies (16 atoms, 12 k-points, bands at 3 k-points): 8 s on 16 vCPUs (AMD EPYC).", "r²SCAN+rVV10 single point with independent-particle optics (16 atoms, 48 k-points, 24-point k-mesh for the optics, 157 bands, k·p interpolation between the k-points): 3.2 min on 4 vCPUs (Intel Xeon).", "r²SCAN+rVV10 single point with independent-particle optics (16 atoms, 48 k-points, 1 k-point for the optics, 56 empty bands): 73 s on 4 vCPUs (Intel Xeon).", "Together these used 20 vCPU-minutes."]}}